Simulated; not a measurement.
{"formula": "MnPdTeO6", "space_group": "P-31c", "property": "magnetic ground state among collinear orders", "method": {"name": "r²SCAN+U (U = 1.7 eV on Mn)", "program": "dft", "known_error": "On oxides and halides with a U in our tests, it told rightly whether a magnet has a net moment or is an antiferromagnet in 158 of 184, missed measured ordered moments by 0.3 μB on average, and gave an order to 10 of 11 that really have none. Its competing phases and elements may have used one too. Put on one zero, their energies agreed within 0.13 meV per atom in nine of ten, but about one magnetic run in fifty ended in another state."}, "notes": ["The moments are spins alone, and a site's is that within a sphere whose radius is about 0.4 of its atom's shortest bond.", "The values with spin–orbit coupling rest on a further run, with no atom moved and the spins started along c. All the others leave it out.", "In our tests on oxides of divalent Mn or Ni, the gap in r²SCAN with a U was mostly too narrow, by up to 1.8 eV."], "caution": "Some of these results are doubtful; see the notes after them.", "values": {"magnetic_order": "antiferromagnetic", "kind_of_order_is_decided_in_this_method": true, "net_moment_μB_per_formula_unit": 0.0, "site_moments_μB": {"Mn": [4.26, -4.26]}, "with_spin_orbit": {"sizes_of_spin_moments_μB": {"Mn": 4.26}}, "without_it_on_the_same_k_points": {"sizes_of_spin_moments_μB": {"Mn": 4.26}}, "list_of_orders": [{"order": "the ground state's order (spins opposed in half of the Mn–Mn pairs at 4.62 Å and 2/3 at 5.12 Å)", "energy_meV_per_magnetic_atom": -11.4}, {"order": "spins opposed in none of the Mn–Mn pairs at 4.62 Å and 2/3 at 5.12 Å", "energy_meV_per_magnetic_atom": -9.3}, {"order": "spins opposed in all of the Mn–Mn pairs at 4.62 Å and none at 5.12 Å", "energy_meV_per_magnetic_atom": -8.3}, {"order": "spins opposed in all of the Mn–Mn pairs at 4.62 Å and 2/3 at 5.12 Å", "energy_meV_per_magnetic_atom": -8.2}, {"order": "parallel spins", "energy_meV_per_magnetic_atom": 0}]}, "structure": {"cell": {"a": 5.121, "c": 9.242}, "sites": [["Mn", "2b", 0, 0, 0], ["Pd", "2c", "1/3", "2/3", 0.25], ["Te", "2d", "2/3", "1/3", 0.25], ["O", "12i", 0.0089, 0.3587, 0.6347]], "relaxed_in": "r²SCAN+U (U = 1.7 eV on Mn)", "starting_structure": "a calculated one from the Alexandria database"}, "ground_state": {"method": "r²SCAN+U", "program": "dft", "energy_above_hull_meV_per_atom": 0}, "notes_on_the_results": {"notes": ["By their coarse meshes of k-points, the list's energies can be several meV off.", "Spins are opposed in half of the Mn–Mn pairs at 4.62 Å and in 2/3 at 5.12 Å.", "This is the lowest state found from seven collinear starts. The list's distances and energies, per Mn, are from rougher runs with fewer k-points, on the structure relaxed from parallel spins. With the full k-points, and relaxed only where that promised a gain, this state lies 11.3 meV per Mn below parallel spins. Relaxing this order promised next to no gain, so its structure is the one to which the parallel start relaxed. The list leaves out further states, from −4.1 up.", "By our own fit to the orders' energies, the couplings compete. So a non-collinear order, which this search leaves out, is likely to be lower."]}}